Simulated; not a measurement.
{"formula": "BaPtAu3", "space_group": "P6_3/mmc", "property": "optical response and colour of a metal", "method": {"name": "r²SCAN", "program": "dft", "known_error": "In our tests on 21 metals, its reflectance near 633 nm missed the measured one by 4 percentage points in the median, but by 19 to 28 in copper, TiN and AuAl₂, and in an earlier test by 38 in VN."}, "notes": ["The spectrum is that of independent particles, without local fields or spin–orbit coupling. The free electrons' damping isn't calculated, but taken as 0.1 eV. The transitions between bands are smeared by 0.1 eV, and their lifetimes, which would smooth peaks and dips, are left out.", "A reflectance is a flat surface's at normal incidence, and the colour is that of its mirror reflection in daylight. They and ε are means over polarisations. The film is free-standing and has that mean ε, and the sunlight is AM1.5G. The sphere is far smaller than the wavelength, and a value for a range is a mean over photon energy.", "r²SCAN puts the filled d bands of Au too high, so any transitions from them begin too low, in a true metal by some tenths of an eV.", "The lowest plasmon is taken as the first energy at which ε₁ rises through zero with an ε₂ under 2, or under 5 if that zero is sharp. The strongest peak of energy loss can lie far higher. Over 8 eV ε₁ often grazes zero, so the plasmon can be many eV wide, and another zero could have counted. Its energy hasn't been tested against measurement."], "values": {"unscreened_plasma_energy_of_free_electrons_eV": 3.53, "least_unscreened_plasma_energy_over_polarisations_eV": 2.87, "polarisation_of_plasmon_and_onset": "across c", "lowest_plasmon_eV": 10.81, "interband_onset_eV": null, "reflectance_percent": {"450 nm": 44, "550 nm": 45, "633 nm": 48, "650 nm": 49}, "permittivity_at_633_nm": {"ε1": 2.6, "ε2": 17}, "interband_ε2": {"0.5 eV": 24, "0.75 eV": 9.2, "1 eV": 10, "1.25 eV": 16, "1.5 eV": 20, "2 eV": 16, "3 eV": 12, "5 eV": 6.4}, "colour_CIELAB": {"L*": 73, "a*": 0, "b*": 2, "C*": 2}, "sunlight_absorbed_by_an_opaque_piece_percent": 52, "daylight_through_a_10_nm_film_percent": 30, "width_of_hyperbolic_range_eV": 0.0, "absorption_of_a_small_sphere_in_water_um2_per_um3": {"400 to 700 nm": 17, "700 to 1350 nm": 5.7}, "mean_interband_ε2_from_800_to_2500_nm": 14}, "structure": {"cell": {"a": 6.725, "c": 5.926}, "sites": [["Ba", "2c", "1/3", "2/3", 0.25], ["Pt", "2a", 0, 0, 0], ["Au", "6h", 0.8038, 0.6076, 0.25]], "relaxed_in": "r²SCAN", "starting_structure": "a calculated one from the Alexandria database"}, "ground_state": {"method": "r²SCAN", "program": "dft", "energy_above_hull_meV_per_atom": 60, "magnetic_order": "none"}, "notes_on_the_results": {"notes": ["The free electrons' plasma energy is 3.53 eV (3.8 across c and 2.9 along c). The plasmon is given for light polarised across c, where the crystal conducts best. That polarisation's ε₁ first rises through zero at 0.93 eV, but with an ε₂ of 9.9 that is too damped to count as a plasmon. The lowest zero that is sharp, or has little loss, is the plasmon at 10.81 eV.", "Up to 8 eV, the mean ε₂ of the transitions between bands has a local peak of 20 at 1.5 eV. For light polarised across c, the ε₂ of the transitions between bands is already over 1 at 0.3 eV, the lowest energy that is looked at, so no onset is given. A clear window, in which it stays under 1 just above the plasmon, is looked for only where the plasmon lies under 5 eV.", "At 633 nm, depending on the polarisation, it reflects 47% across c and 50% along c, a contrast of 3 points.", "The absorption of a small sphere of it in water has no strong, clear peak between 0.5 and 5 eV, but rises to 69 μm² per μm³ by 5 eV. The sphere's plasmon needs ε₁ near −3.5 and a small ε₂.", "From 2.89 eV to 4.17 eV, ε₁ is negative for one polarisation and positive for another, and that is the widest of several such stretches. But to count as hyperbolic it has to be larger in size than ε₂ in both, and no such range is 0.05 eV wide. Within that stretch it comes nearest at 3.60 eV, where ε is −2.6 + 8.8i across c and 3.3 + 6.7i along c."]}, "run_times": {"this_property": ["r²SCAN single point with independent-particle optics (10 atoms, 392 k-points, 172 bands, k·p interpolation between the k-points): 2.7 min on 4 vCPUs (Intel Xeon)."]}}